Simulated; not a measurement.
{"formula": "Nb2CS2", "space_group": "P-3m1", "property": "electric field gradients and quadrupole couplings", "method": {"name": "r²SCAN+rVV10", "program": "dft", "known_error": "In our tests on 74 crystals, 83 quadrupole couplings of various elements lay typically 10% from the measured ones, and within 25% four times in five, though small ones can be far off."}, "notes": ["The gradients are for atoms at rest. Vzz is the tensor's principal value of largest size. A coupling is the size of eQVzz/h, for the isotope's tabulated quadrupole moment Q (Stone, IAEA, INDC(NDS)-0833, 2021)."], "caution": "Some of these results are doubtful; see the notes after them.", "values": {"sites": {"Nb": {"Vzz_1e21_V_per_m2": -2.95, "asymmetry": 0.0, "Vzz_axis": "along c", "isotope": "93Nb", "quadrupole_coupling_size_MHz": 22.8, "highest_NQR_line_MHz": 3.8}, "C": {"Vzz_1e21_V_per_m2": 0.2, "asymmetry": 0.0}, "S": {"Vzz_1e21_V_per_m2": -2.62, "asymmetry": 0.0, "isotope": "33S", "quadrupole_coupling_size_MHz": 4.39, "highest_NQR_line_MHz": 2.2}}}, "structure": {"cell": {"a": 3.279, "c": 8.64}, "sites": [["Nb", "2d", "1/3", "2/3", 0.1379], ["C", "1a", 0, 0, 0], ["S", "2d", "1/3", "2/3", 0.6746]], "relaxed_in": "r²SCAN+rVV10", "starting_structure": "a measured one from the Crystallography Open Database"}, "ground_state": {"method": "r²SCAN+rVV10", "program": "dft", "energy_above_hull_meV_per_atom": 36, "magnetic_order": "none"}, "notes_on_the_results": {"notes": ["By Löwdin's projections, Nb's d orbitals hold 3.97 electrons, and dxy + dx²−y² − (dxz + dyz)/2 − dz² is −0.03, with z along the axis of Vzz. These counts move charge from anions to cations, so they compare only between sites with like neighbours, and to about 0.03 electron. A positive imbalance makes Vzz more positive, but uneven p orbitals, which aren't counted, often outweigh it.", "At C and S, a coarser mesh of k-points may change the gradient by up to a quarter, or by 0.04 × 10²¹ V/m² where it is small."]}, "run_times": {"this_property": ["r²SCAN+rVV10 single point with electric field gradients, 2 runs (5 atoms): 5 s (2,888 k-points) and 7 s (6,250 k-points) on 16 vCPUs (AMD EPYC).", "r²SCAN+rVV10 single point (5 atoms, 1,125 k-points): 9 s on 4 vCPUs (AMD EPYC).", "Together these used 3.8 vCPU-minutes."]}}